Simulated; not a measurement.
{"formula": "La2Rh3AuAs4", "space_group": "P-4m2", "property": "optical response and colour of a metal", "method": {"name": "r²SCAN", "program": "dft", "known_error": "In our tests on 21 metals, its reflectance near 633 nm missed the measured one by 4 percentage points in the median, but by 19 to 28 in copper, TiN and AuAl₂, and in an earlier test by 38 in VN."}, "notes": ["The spectrum is that of independent particles, without local fields or spin–orbit coupling. The free electrons' damping isn't calculated, but taken as 0.1 eV. The transitions between bands are smeared by 0.1 eV, and their lifetimes, which would smooth peaks and dips, are left out.", "A reflectance is a flat surface's at normal incidence, and the colour is that of its mirror reflection in daylight. They and ε are means over polarisations. The film is free-standing and has that mean ε, and the sunlight is AM1.5G. The sphere is far smaller than the wavelength, and a value for a range is a mean over photon energy.", "r²SCAN misplaces the f levels of La, so the transitions from or to them are unreliable.", "The lowest plasmon is taken as the first energy at which ε₁ rises through zero with an ε₂ under 2, or under 5 if that zero is sharp. The strongest peak of energy loss can lie far higher. Over 8 eV ε₁ often grazes zero, so the plasmon can be many eV wide, and another zero could have counted. Its energy hasn't been tested against measurement."], "structure": {"cell": {"a": 4.405, "c": 9.925}, "sites": [["La", "2g", 0, 0.5, 0.256], ["Rh", "1a", 0, 0, 0], ["Rh", "2g", 0, 0.5, 0.6114], ["Au", "1b", 0.5, 0.5, 0], ["As", "1c", 0.5, 0.5, 0.5], ["As", "1d", 0, 0, 0.5], ["As", "2g", 0, 0.5, 0.8575]], "relaxed_in": "r²SCAN", "starting_structure": "a calculated one from the Alexandria database"}, "values": {"unscreened_plasma_energy_of_free_electrons_eV": 3.67, "least_unscreened_plasma_energy_over_polarisations_eV": 2.71, "polarisation_of_plasmon_and_onset": "across c", "lowest_plasmon_eV": 15.08, "interband_onset_eV": null, "reflectance_percent": {"450 nm": 42, "550 nm": 42, "633 nm": 42, "650 nm": 43}, "permittivity_at_633_nm": {"ε1": 2.1, "ε2": 12}, "interband_ε2": {"0.5 eV": 51, "0.75 eV": 30, "1 eV": 23, "1.25 eV": 24, "1.5 eV": 20, "2 eV": 12, "3 eV": 12, "5 eV": 8.5}, "colour_CIELAB": {"L*": 71, "a*": -1, "b*": 0, "C*": 1}, "sunlight_absorbed_by_an_opaque_piece_percent": 48, "daylight_through_a_10_nm_film_percent": 34, "width_of_hyperbolic_range_eV": 0.0, "absorption_of_a_small_sphere_in_water_um2_per_um3": {"400 to 700 nm": 16, "700 to 1350 nm": 7.5}, "mean_interband_ε2_from_800_to_2500_nm": 27}, "ground_state": {"method": "r²SCAN", "program": "dft", "energy_above_hull_meV_per_atom": 50, "magnetic_order": "none"}, "notes_on_the_results": {"notes": ["The free electrons' plasma energy is 3.67 eV (4.1 across c and 2.7 along c). The plasmon is given for light polarised across c, where the crystal conducts best. That polarisation's ε₁ first rises through zero at 1.78 eV, but with an ε₂ of 11 that is too damped to count as a plasmon. The lowest zero that is sharp, or has little loss, is the plasmon at 15.08 eV.", "For light polarised across c, the ε₂ of the transitions between bands is already over 1 at 0.3 eV, the lowest energy that is looked at, so no onset is given. A clear window, in which it stays under 1 just above the plasmon, is looked for only where the plasmon lies under 5 eV.", "At 633 nm, by axis, ε is 3.4 + 11i across c and −0.49 + 15i along c. Depending on the polarisation, it reflects 38% across c and 49% along c, a contrast of 11 points.", "The absorption of a small sphere of it in water has no strong, clear peak between 0.5 and 5 eV, but rises to 51 μm² per μm³ by 5 eV. The sphere's plasmon needs ε₁ near −3.5 and a small ε₂.", "From 6.03 eV to 7.15 eV, ε₁ is negative for one polarisation and positive for another, and that is the widest of several such stretches. But to count as hyperbolic it has to be larger in size than ε₂ in both, and no such range is 0.05 eV wide. Within that stretch it comes nearest at 6.64 eV, where ε is −1.0 + 7.1i across c and 1.0 + 7.1i along c."]}, "run_times": {"this_property": ["r²SCAN single point with independent-particle optics (10 atoms, 294 k-points, 147-point k-mesh for the optics, 173 bands, k·p interpolation between the k-points): 2.0 min on 4 vCPUs (AMD EPYC)."]}}